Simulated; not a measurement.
{"formula": "Nb6Ni16Si7", "space_group": "Fm-3m", "property": "plasma frequency and Fermi velocity", "method": {"name": "r²SCAN", "program": "The DFT code and BoltzTraP2 26.3.1", "known_error": "In our tests on 28 metals, its plasma frequencies missed the measured ones by 13% in the median and were mostly too high, most of all in the magnets Fe and FeSn, at 1.7 and 2.6 times the measured."}, "notes": ["BoltzTraP2 interpolated the bands from 165 irreducible k-points. The sums over the Fermi surface are at 300 K, without spin–orbit coupling. The plasma frequency is Drude's, unscreened. All electrons are taken to have one mean free path λ, which isn't calculated. Correlations that make electrons heavier are left out."], "structure": {"cell": {"a": 11.171}, "sites": [["Nb", "24e", 0.2953, 0, 0], ["Ni", "32f", 0.1167, 0.1167, 0.1167], ["Ni", "32f", 0.3317, 0.3317, 0.3317], ["Si", "4a", 0, 0, 0], ["Si", "24d", 0, 0.25, 0.25]], "relaxed_in": "r²SCAN", "starting_structure": "a calculated one from the Materials Project"}, "values": {"plasma_frequency_eV": 1.81, "rms_fermi_velocity_1e5_m_per_s": 1.58, "resistivity_times_mean_free_path_1e-16_ohm_m2": 26.4}, "ground_state": {"method": "r²SCAN", "program": "dft", "energy_above_hull_meV_per_atom": 0, "magnetic_order": "none"}, "notes_on_the_results": {"notes": ["On their own k-mesh, these sums have 0.60 states per eV and atom at the Fermi level."]}, "run_times": {"this_property": ["r²SCAN single point with band energies, 7 runs (29 atoms, 5×5×5 k-mesh): from 10 s (bands at 16 k-points) to 73 s (bands at 320 k-points) on 16 vCPUs (AMD EPYC), summing to 4.7 min.", "BoltzTraP2, band interpolation and Boltzmann transport, 4 runs (29 atoms, 13 bands): from 4 s (16 irreducible k-points) to 6 s (165 irreducible k-points) on 4 vCPUs (Intel Xeon), summing to 19 s.", "Together these used 76 vCPU-minutes."]}}